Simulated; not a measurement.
{"formula": "Cd2ZnSe2S", "space_group": "Cmc2_1", "property": "point defect", "of": {"defect": "Zn vacancy"}, "method": {"name": "r²SCAN+rVV10 supercell at one k-point, searched from several starting structures in PBEsol, corrected for its size, and set against HSE06's band edges", "program": "VASP 6.6.1, with our DFT code for the band edges and the permittivity, and pydefect 0.10.1 for the correction", "known_error": "This sort of defect wasn't checked systematically, but donors' levels deeper than 0.1 eV were 0.4 eV from measured ones on average, and anion vacancies' 0.6 eV, and localised holes were up to 0.8 eV too deep; formation energies were 0.5 eV off for Schottky and Frenkel pairs, nearly all in halides, and a like calculation of neutral oxygen vacancies was 0.8 eV off."}, "notes": ["Charges from +4 to −2 were calculated, in a supercell of 48 atoms whose images lie 9.8 Å apart. There, at one mean-value k-point, away from Γ, VASP relaxed 43 defect structures with PBEsol, and then, with r²SCAN+rVV10, the best at each charge that the defect held. A relaxation stops, often at its first step in the second functional, once it is predicted to gain under 4 meV more in the first or 8 meV in the second, and that gain is counted. One that runs out of steps may have up to 50 meV left. The size correction (after Kumagai and Oba) uses a static permittivity of 9.2 to 9.8 by axis.", "At a charge of 0 or above, the vacancy's holes can bond the anions around it in many ways. So further starting structures brought those anions together, or moved one towards the empty site. The most promising new structures, if any, were also relaxed in r²SCAN+rVV10, and count where it finds them clearly lower. A still lower one isn't ruled out.", "The remaining notes are on the crystal's structure and ground state.", "The gap in r²SCAN+rVV10 is typically 20 to 30% too narrow, by our tests."], "caution": "Some of these results are doubtful; see the notes after them.", "structure": {"cell": {"a": 12.505, "b": 7.166, "c": 6.708}, "sites": [["Cd", "8b", 0.1588, 0.1754, 0], ["Zn", "4a", 0, 0.3515, 0.4833], ["Se", "8b", 0.1557, 0.1793, 0.6059], ["S", "4a", 0, 0.3563, 0.1348]], "relaxed_in": "r²SCAN+rVV10", "starting_structure": "a calculated one from the Alexandria database"}, "values": {"host_band_gap_eV": 2.03, "stable_charges": [2, 0, -1, -2], "further_charges_may_be_stable": true, "transition_levels": [{"charges": "+2/0", "above_valence_band_eV": 0.35, "below_conduction_band_eV": 1.67}, {"charges": "0/-1", "above_valence_band_eV": null, "below_conduction_band_eV": null}, {"charges": "-1/-2", "above_valence_band_eV": 0.98, "below_conduction_band_eV": 1.05, "kind": "hole localised at the defect"}], "formation_energy_with_fermi_level_at_valence_band_top_eV": {"+4": 2.41, "+3": 1.77, "+2": 1.48, "0": 2.18, "-1": 2.61, "-2": 3.59}, "formation_energy_with_fermi_level_in_mid_gap_eV": 1.56, "growth_for_these_energies": {"favours_the_defect": "most", "chemical_potentials_from_elements_at_0_K_eV": {"Zn": -1.83}, "in_equilibrium_with": ["the phases into which the crystal would decompose, in its place", "elemental Se", "solid CdSe from the Materials Project", "solid ZnS from the Materials Project", "solid CdS from the Materials Project"]}, "opposite_growth": {"chemical_potentials_from_elements_at_0_K_eV": {"Zn": -0.2}, "in_equilibrium_with": ["the phases into which the crystal would decompose, in its place", "elemental Cd", "solid CdSe from the Materials Project", "solid ZnSe from the Materials Project"], "adds_to_formation_energy_eV": 1.62}, "unpaired_electrons": {"+2": 0, "0": 0, "-1": 1, "-2": 0}, "capture_of_a_carrier": {"charge_before": -1, "captures": "electron", "zero_phonon_line_eV": 1.05, "relaxation_energy_eV": 0.42, "mean_phonon_energy_meV": 15, "huang_rhys_factor": 27.9, "classical_barrier_to_nonradiative_capture_eV": 0.23, "emission_peak_if_radiative_eV": 0.63, "emission_width_at_300_K_eV": 0.35}}, "ground_state": {"method": "r²SCAN+rVV10", "program": "our DFT code", "energy_above_hull_meV_per_atom": 22, "magnetic_order": "none"}, "notes_on_the_results": {"notes": ["Aligned by the mean electrostatic potential, HSE06's valence-band top lies 0.32 eV below r²SCAN+rVV10's, and its conduction-band bottom 0.25 eV above r²SCAN+rVV10's, whose gap is 1.46 eV with the supercell's settings. Unless it is said below, a deep level stays put while those edges move, so its depth changes by that edge's shift.", "The level (+2/0) takes more than one electron at once, and there the charge +1 lies at most 0.35 eV higher (which is what a free hole adds to the charge of 0), so the size of any negative U isn't known. The level (0/−1) isn't settled, since if the localised hole comes out too deep, it comes out too near the valence band. The crossing (0/−2) doesn't depend on that, and lies 0.70 eV above the valence-band top. At the level (−1/−2) the hole is localised on a single Se (one with 3 Cd neighbours). Its energy is taken from the orbital that it empties, in the distorted cell with that orbital filled, since r²SCAN would spread it out, and moves with the valence-band top from r²SCAN to HSE06.", "At a charge of −2, its 2 nearest S (at first 2.33 Å away) move about 0.05 Å inwards, and its 2 nearest Se (at first 2.45 Å away) move about 0.2 Å inwards. At a charge of 0, its 2 nearest S (at first 2.33 Å away) move about 0.1 Å inwards, and its 2 nearest Se (at first 2.45 Å away) move about 0.5 Å inwards, and two Se have formed a bond of 2.41 Å. At a charge of +2, one Se atom nearby moves 3.0 Å, into the empty site, and then has 2 S at 2.46 to 2.49 Å and 1 Se at 2.50 Å. At a charge of −1 the defect has the localised hole. 61% of its orbital is on one Se. The Se's 3 bonds to Cd, of 2.59 Å, lengthen by 0.08 Å. The Se moves 0.35 Å relative to those neighbours.", "These energies put the crystal 22 meV per atom above its competing phases of other formulas, which is within the functional's error, so it is taken as level with them, which narrows the chemical potentials' range or fixes them.", "At a charge of −1 the defect can capture an electron from the conduction-band bottom, which frees 1.05 eV. The atoms then move, by 5.9 amu^½ Å in mass-weighted distance, and give 0.42 eV to phonons, so the emission peaks at 0.63 eV. Of that relaxation, 0.10 eV is the correction for the cell's size, mostly for the ions' polarisation beyond it. The motion and its forces are only those within the cell. By the forces that set off that motion, the phonons' mean energy is 15 meV, and so the Huang–Rhys factor is 28. That makes the band 0.19 eV wide at half its height in the cold, and 0.35 eV at 300 K. The two states' parabolas cross 0.23 eV up, which is the classical barrier to capture without light. Any error in HSE06's gap passes into these energies. Stiff modes rule the phonons' mean energy, so the Huang–Rhys factor is a lower bound. In our tests in GaN, this method's emission peaks were 0.15 to 0.9 eV too low.", "These numbers aren't settled, and are only for information. Counted from the valence-band top, the runs put the level (0/−1) at 0.43 eV.", "With the Fermi level less than 0.23 eV below the conduction-band bottom its energy is below zero, so it would form until it had pushed the Fermi level back.", "The size correction reaches 2.0 eV, so the energy at a charge of +4 is less sure. The charge −1 is stable by only 0.28 eV, which is within this method's error, so it may not be stable at all. At a charge of +2 it has in effect become Se on Zn's site beside a vacancy of Se. No barrier to that change was calculated, so a plain vacancy may persist, with other levels. Only the nearest neighbours are listed, so longer bonds may be left out."]}, "run_times": {"this_property": ["Our DFT code, r²SCAN single point, 2 runs (12 atoms): 9 s (36 k-points) and 20 s (128 k-points) on 4 vCPUs (AMD EPYC).", "Our DFT code, r²SCAN single point with band energies, 3 runs (12 atoms, 36 k-points): from 10 s (bands at 4 k-points) to 27 s (bands at 57 k-points) on 4 vCPUs (AMD EPYC), summing to 47 s.", "Our DFT code, HSE06 single point (12 atoms, 36 k-points): 69 s on 16 vCPUs (AMD EPYC).", "Our DFT code, r²SCAN single point with band energies (12 atoms, 64 k-points, bands at 4 k-points): 20 s on 4 vCPUs (AMD EPYC).", "Our DFT code, r²SCAN DFPT Γ-point phonons, permittivity and Born charges with their ground state (12 atoms, 72 k-points, 6×6×6 k-mesh for the density and further k-points of its own for the field's response): 2.7 min on 16 vCPUs (AMD EPYC).", "pydefect, finite-size charge corrections, 49 runs: 2 to 3 s each on 4 vCPUs, summing to 1.8 min.", "Its runs, timed or not, include those on the perfect crystal, and any on an element, but not those behind its hull of competing phases."]}}